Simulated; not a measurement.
{"series": "Core levels of the products of the adsorption of oxidants on bare In₀.₅Ga₀.₅As(110)", "what_changes": "the oxidant", "about": "These values are gathered from the members' own records, and the series may have further members that aren't given here. A pair of members is compared in the methods that have both. The methods disagree on it if two put it in opposite orders, each by more than any stated margin, and it's otherwise too close to tell if one is within that margin. Signs are counted likewise. A percentage is null where the mean size is within the margin. Agreement between methods doesn't show that they're right.", "quantities": [{"quantity": "O 1s binding energy from the clean face's vacuum level, in eV", "methods_and_checks": ["Plane-wave PAW DFT in VASP 6.6.1, as the difference of total energies with and without a core hole, corrected on a surface for the hole's periodic images. Each functional takes the same structure, which r²SCAN+rVV10 in our DFT code relaxed, mostly from a learned potential's proposal. Each element's binding energies are tied to one measured line, so the functionals' agreement on their size shows little, and it's their changes between members that test them. The runs have a frozen core, and on our test molecules r²SCAN's 2p shifts of Al, Si, P and S were on average 6 to 7% larger than all-electron PySCF's, by up to 0.6 eV, and some metals' were off by as large a share or more. A small shift whose initial- and final-state parts nearly cancel can be off by a larger one. A member with unlike atoms of an element gives the sort that its note names. Unless the quantity names an element, that atom can be of another element from one member to the next, as the one that binds comes first. Outside metals each face has its own zero, its vacuum level, so a change of binding energy between faces includes that of their potentials, and spectra wouldn't show it as it stands. Members can differ in their site and coverage, and their own records have the known errors."], "members": [{"member": "H2O2", "note": "1s of O in OH, bonded to H, and to Ga of the surface; its sort is unchecked against measurements", "r²SCAN": 535.65, "HSE06": 535.55, "PBEsol": 535.72}, {"member": "O3", "note": "1s of O, bonded to As and 2 Ga of the surface; its sort is unchecked against measurements", "r²SCAN": 535.56, "HSE06": 535.49, "PBEsol": 535.61}], "agreement": {"margin": 0.1, "all methods": {"on_each_member's_sign": {"agree": 2, "disagree": 0}, "on_each_pair's_order": {"agree": 0, "disagree": 0, "too_close_to_tell": 1}}, "HSE06 against r²SCAN": {"on_each_member's_sign": {"agree": 2, "disagree": 0}, "on_each_pair's_order": {"agree": 0, "disagree": 0, "too_close_to_tell": 1}, "mean_difference": -0.085, "mean_absolute_difference_as_percent_of_the_mean_size": 0.0, "mean_absolute_difference_in_changes_between_members_as_percent_of_their_mean_size": null}, "PBEsol against r²SCAN": {"on_each_member's_sign": {"agree": 2, "disagree": 0}, "on_each_pair's_order": {"agree": 0, "disagree": 0, "too_close_to_tell": 1}, "mean_difference": 0.06, "mean_absolute_difference_as_percent_of_the_mean_size": 0.0, "mean_absolute_difference_in_changes_between_members_as_percent_of_their_mean_size": null}}}, {"quantity": "shift of the named atom's line from the free molecule's, in eV", "methods_and_checks": ["Plane-wave PAW DFT in VASP 6.6.1, as the difference of total energies with and without a core hole, corrected on a surface for the hole's periodic images. Each functional takes the same structure, which r²SCAN+rVV10 in our DFT code relaxed, mostly from a learned potential's proposal. Each element's binding energies are tied to one measured line, so the functionals' agreement on their size shows little, and it's their changes between members that test them. The runs have a frozen core, and on our test molecules r²SCAN's 2p shifts of Al, Si, P and S were on average 6 to 7% larger than all-electron PySCF's, by up to 0.6 eV, and some metals' were off by as large a share or more. A small shift whose initial- and final-state parts nearly cancel can be off by a larger one. A member with unlike atoms of an element gives the sort that its note names. Unless the quantity names an element, that atom can be of another element from one member to the next, as the one that binds comes first. Outside metals each face has its own zero, its vacuum level, so a change of binding energy between faces includes that of their potentials, and spectra wouldn't show it as it stands. Members can differ in their site and coverage, and their own records have the known errors."], "members": [{"member": "H2O2", "note": "1s of O in OH, bonded to H, and to Ga of the surface; counted from free H2O2's O bonded to H and O; its sort is unchecked against measurements", "r²SCAN": -5.23, "HSE06": -5.34, "PBEsol": -5.25}, {"member": "O3", "note": "1s of O, bonded to As and 2 Ga of the surface; counted from free O3's O bonded to O; its sort is unchecked against measurements", "r²SCAN": -6.19, "HSE06": -6.26, "PBEsol": -6.16}], "agreement": {"margin": 0.1, "all methods": {"on_each_member's_sign": {"agree": 2, "disagree": 0}, "on_each_pair's_order": {"agree": 1, "disagree": 0}}, "HSE06 against r²SCAN": {"on_each_member's_sign": {"agree": 2, "disagree": 0}, "on_each_pair's_order": {"agree": 1, "disagree": 0}, "mean_difference": -0.09, "mean_absolute_difference_as_percent_of_the_mean_size": 1.6, "mean_absolute_difference_in_changes_between_members_as_percent_of_their_mean_size": 4.2}, "PBEsol against r²SCAN": {"on_each_member's_sign": {"agree": 2, "disagree": 0}, "on_each_pair's_order": {"agree": 1, "disagree": 0}, "mean_difference": 0.005, "mean_absolute_difference_as_percent_of_the_mean_size": 0.4, "mean_absolute_difference_in_changes_between_members_as_percent_of_their_mean_size": 5.2}}}, {"quantity": "shift from the substrate's own line, of a surface atom that the species has changed, in eV", "methods_and_checks": ["Plane-wave PAW DFT in VASP 6.6.1, as the difference of total energies with and without a core hole, corrected on a surface for the hole's periodic images. Each functional takes the same structure, which r²SCAN+rVV10 in our DFT code relaxed, mostly from a learned potential's proposal. Each element's binding energies are tied to one measured line, so the functionals' agreement on their size shows little, and it's their changes between members that test them. The runs have a frozen core, and on our test molecules r²SCAN's 2p shifts of Al, Si, P and S were on average 6 to 7% larger than all-electron PySCF's, by up to 0.6 eV, and some metals' were off by as large a share or more. A small shift whose initial- and final-state parts nearly cancel can be off by a larger one. A member with unlike atoms of an element gives the sort that its note names. Unless the quantity names an element, that atom can be of another element from one member to the next, as the one that binds comes first. Outside metals each face has its own zero, its vacuum level, so a change of binding energy between faces includes that of their potentials, and spectra wouldn't show it as it stands. Members can differ in their site and coverage, and their own records have the known errors."], "members": [{"member": "H2O2", "note": "3d5/2 of surface As bonded to 2 Ga and In, and to O of the species; its sort is unchecked against measurements", "r²SCAN": 1.23, "HSE06": 1.23, "PBEsol": 1.09}, {"member": "O3", "note": "2p3/2 of surface Ga bonded to 2 As, and to O of the species; its sort is unchecked against measurements", "r²SCAN": 0.47, "HSE06": 0.52, "PBEsol": 0.41}], "agreement": {"margin": 0.1, "all methods": {"on_each_member's_sign": {"agree": 2, "disagree": 0}, "on_each_pair's_order": {"agree": 1, "disagree": 0}}, "HSE06 against r²SCAN": {"on_each_member's_sign": {"agree": 2, "disagree": 0}, "on_each_pair's_order": {"agree": 1, "disagree": 0}, "mean_difference": 0.025, "mean_absolute_difference_as_percent_of_the_mean_size": 2.9, "mean_absolute_difference_in_changes_between_members_as_percent_of_their_mean_size": 6.6}, "PBEsol against r²SCAN": {"on_each_member's_sign": {"agree": 2, "disagree": 0}, "on_each_pair's_order": {"agree": 1, "disagree": 0}, "mean_difference": -0.1, "mean_absolute_difference_as_percent_of_the_mean_size": 11.8, "mean_absolute_difference_in_changes_between_members_as_percent_of_their_mean_size": 10.5}}}]}